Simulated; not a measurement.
{"material": "amorphous SiO₂/largely crystalline HfO₂ with an oxide layer of 75% P and 25% Ba", "family": "dipole layers between amorphous silica and largely crystalline hafnia", "design": {"dopant": "P", "codopant": "Ba", "share": 25}, "added_cations_1e14_per_cm2": {"Ba": 1.81, "P": 5.44}, "method": "Learned potentials made this structure. NEP89 quenched the two films, and PET-MAD relaxed them, and then, with every mass set to 25 u, melted the middle of the stack at 5000 K, held it at 3200 K for 4.5 ps, cooled it to 1400 K in 9 ps and then to 100 K, and relaxed it. r²SCAN at 500 eV (PAW, Γ point, dipole correction) then relaxed it for up to 12 steps, towards 0.12 eV/Å. Atoms tagged 0 stayed where the potentials put them, and those tagged 2 moved as one body. The undoped stacks' and crystalline oxides' values were calculated beforehand in the DFT code, with the same PAW files. A threshold shift is the vacuum step of a blank, which is the same stack with a layer of HfO₂, less this stack's. In trials with P alone, no chain of bonds joined the silica to the hafnia in 3 of 16 cells. The shift of such a cell is that of two separate faces with the oxide between them, and not of a bonded gate stack.", "check_against_measurements": "This method missed its check: for six elements, differences between mean shifts were 0.32 V off, where 0.25 was allowed and predicting no change gives 0.44. That supports a large change's direction, and not its size. The other quantities are unchecked. No measured shift was compared for Ba. No measured shift was compared for P.", "limits": "There is no silicon channel, gate metal or fixed charge, and the layer was put at the interface by hand. The potentials have no explicit long-range electrostatics. PET-MAD's energies favour large dipoles more than r²SCAN's do, so it probably exaggerates differences between layers. The slab's free faces can set its gap. The melt's height is fixed by an assumed volume for each oxide, which the added thickness mostly repeats.", "note": "This is one small glass. Its step scatters from glass to glass by 0.6 to 1.2 V, depending on the layer, so only the mean of many is a prediction. A state's shares are as the DFT code divides it among the atoms, and another division would give other shares.", "zero_of_the_shifts": "The blank only adds HfO₂ to HfO₂, which should shift nothing, yet its vacuum step lies 0.26 ± 0.05 V from that of the stack with no layer, for an unknown cause. So the zero of these shifts is unsure by about that much, and those from the blank were mostly more negative than the measured ones.", "threshold_shift_of_all_cells_V": {"mean": -0.817, "standard_error": 0.097, "cells": 127, "mean_from_the_stack_with_no_layer": -0.553}, "r2SCAN": {"vacuum_step_hafnia_less_silica_eV": -0.722, "slab_gap_eV": 4.051, "highest_filled_state_shares": {"Si": 0.0, "O": 0.95, "Hf": 0.05, "P": 0.0, "Ba": 0.0}, "lowest_empty_state_shares": {"Si": 0.0, "O": 0.39, "Hf": 0.59, "P": 0.02, "Ba": 0.0}, "threshold_shift_V": -1.36, "largest_force_left_eV_per_angstrom": 0.675, "dopants": {"Ba": {"effective_coordination_number": 7.18, "oxygen_bond_angstrom": 2.837, "share_of_its_oxygens_on_Si": 0.33, "share_of_its_oxygens_on_Hf": 0.4}, "P": {"effective_coordination_number": 3.86, "oxygen_bond_angstrom": 1.536, "share_of_its_oxygens_on_Si": 0.17, "share_of_its_oxygens_on_Hf": 0.57}}, "Si_O_Si_bridges": 44, "oxygens_on_one_Si": 8, "O_O_bonds": 0}, "structure_from_the_learned_potentials": {"cell_angstrom": [10.5, 10.5, 30.0], "elements": "Si Si Si O O Si O Si O O O O O Si O Si O Si O O O Si O O Si O O O O O Si Si Si O Si Si O Si O O O O Si O Si O O O O O Si Si O O O Si Si O O O Si O O Si O O O O O O O O Hf O O O Hf O O O O O O O O O O O Hf Hf O O O O Hf O Hf Hf Hf Hf Hf O O O O Hf O Hf O Hf Hf O O O O Hf O O Hf O Hf Hf Hf O O Hf Hf O Hf Hf O O O O Hf O O O O O O O O O O O O P O Ba Ba O P O O O O P O O O O P O O O O P P", "tags": "1000001001111010101000100000111111001100000110100011111111101111011010001222122122122221111112211121212112121222112111222112211122122121112212211111111111111111111111111", "positions_angstrom": [[4.372, 5.773, 11.613], [4.351, 6.326, 8.756], [2.448, 8.462, 7.907], [2.838, 4.144, 6.067], [7.627, 9.33, 5.209], [5.653, 1.527, 7.656], [5.204, 0.708, 8.952], [7.677, 0.293, 5.904], [6.146, 0.677, 6.337], [9.267, 3.8, 14.518], [8.666, 7.885, 12.766], [3.75, 6.327, 10.242], [5.131, 7.064, 12.252], [7.079, 5.138, 6.009], [8.678, 10.294, 11.824], [1.261, 4.443, 6.317], [1.281, 2.337, 9.484], [0.442, 7.311, 6.258], [4.818, 9.111, 10.517], [1.574, 8.473, 6.524], [0.241, 3.421, 5.516], [9.214, 2.897, 5.832], [8.562, 5.522, 11.982], [8.537, 1.519, 5.173], [8.112, 7.9, 5.839], [5.745, 7.101, 8.598], [7.882, 7.853, 7.46], [10.353, 6.924, 7.708], [9.627, 3.956, 9.868], [0.556, 10.107, 15.372], [10.431, 7.89, 9.135], [9.601, 0.028, 10.517], [8.541, 7.064, 11.35], [1.423, 4.655, 10.636], [7.291, 6.694, 8.449], [4.309, 4.074, 6.745], [7.21, 7.913, 10.749], [8.005, 9.385, 12.99], [3.362, 9.729, 8.255], [4.557, 2.524, 7.058], [8.149, 4.062, 5.448], [8.451, 0.153, 7.321], [8.473, 1.536, 8.19], [9.667, 9.316, 9.415], [4.115, 10.251, 9.601], [7.405, 5.312, 7.601], [1.484, 8.296, 9.204], [3.285, 7.091, 7.821], [7.002, 2.208, 8.26], [9.685, 7.836, 5.405], [5.833, 8.378, 11.534], [8.386, 4.568, 10.657], [9.921, 7.103, 10.455], [3.241, 4.984, 12.487], [0.685, 2.218, 14.867], [0.502, 1.067, 16.085], [1.77, 1.438, 10.755], [9.0, 1.256, 9.672], [0.55, 0.446, 11.117], [4.376, 4.826, 8.18], [1.932, 4.095, 12.063], [7.863, 5.899, 9.787], [2.185, 2.493, 11.938], [0.685, 3.847, 9.409], [0.984, 4.418, 7.936], [3.054, 0.536, 10.495], [5.444, 4.646, 11.16], [9.368, 2.627, 7.43], [0.918, 4.202, 13.321], [7.318, 6.586, 5.275], [1.026, 5.926, 5.679], [5.529, 4.662, 5.82], [2.433, 0.442, 18.69], [3.937, 6.454, 23.005], [6.424, 1.208, 24.764], [3.937, 9.954, 23.006], [9.676, 1.306, 19.082], [6.466, 6.455, 22.807], [1.219, 6.45, 22.828], [7.878, 4.676, 20.92], [6.423, 4.706, 24.761], [3.625, 1.2, 24.825], [5.766, 1.189, 21.152], [8.864, 8.202, 24.827], [1.179, 4.701, 24.784], [6.424, 8.211, 24.757], [9.194, 2.947, 23.012], [5.277, 3.107, 19.043], [9.394, 8.499, 19.651], [6.983, 6.448, 20.742], [2.55, 8.174, 21.331], [0.1, 4.762, 21.159], [5.99, 2.567, 16.688], [6.466, 9.961, 22.803], [2.476, 6.452, 24.408], [9.649, 1.047, 16.995], [4.184, 4.879, 19.416], [1.427, 6.403, 20.735], [10.311, 1.199, 23.307], [0.201, 6.217, 16.907], [7.717, 9.952, 24.392], [0.022, 7.897, 21.11], [1.221, 9.952, 22.826], [2.683, 1.745, 20.063], [4.143, 1.242, 17.688], [2.476, 2.95, 24.407], [8.41, 10.328, 19.731], [10.308, 4.699, 23.31], [8.581, 6.6, 19.526], [7.717, 6.452, 24.394], [2.476, 9.952, 24.408], [9.193, 9.95, 23.01], [9.9, 7.187, 15.312], [8.219, 2.769, 19.443], [6.468, 2.95, 22.804], [1.281, 2.923, 20.764], [6.401, 0.921, 18.662], [0.578, 10.246, 19.094], [7.716, 2.949, 24.393], [3.624, 8.202, 24.824], [5.055, 4.704, 23.288], [6.645, 2.999, 20.676], [9.357, 4.649, 19.353], [1.221, 2.946, 22.825], [3.939, 2.953, 23.008], [9.527, 9.003, 15.856], [6.499, 9.969, 20.296], [8.226, 9.739, 14.524], [5.054, 8.205, 23.286], [5.056, 1.204, 23.287], [0.268, 3.092, 19.016], [1.18, 8.203, 24.784], [8.863, 4.699, 24.825], [2.611, 4.598, 20.533], [10.31, 8.202, 23.31], [9.209, 5.037, 17.398], [10.372, 1.514, 21.098], [3.632, 9.383, 19.361], [1.18, 1.203, 24.784], [8.866, 1.198, 24.826], [3.401, 6.851, 19.589], [9.194, 6.451, 23.015], [3.623, 4.703, 24.822], [9.841, 8.199, 17.686], [2.248, 6.812, 16.491], [3.683, 5.0, 17.463], [5.379, 4.754, 21.064], [0.233, 3.718, 14.67], [6.386, 9.315, 12.723], [4.161, 3.087, 14.967], [7.612, 5.649, 14.759], [0.902, 4.555, 15.756], [3.636, 6.221, 16.481], [7.434, 3.344, 11.137], [4.549, 7.396, 17.139], [1.784, 1.293, 17.004], [5.269, 2.17, 11.878], [6.065, 3.405, 11.973], [4.274, 5.764, 15.206], [7.636, 8.358, 20.923], [5.896, 6.252, 18.89], [7.039, 7.223, 16.766], [3.653, 8.21, 20.321], [6.249, 3.91, 13.396], [5.07, 8.215, 20.999], [6.152, 8.722, 18.571], [0.625, 6.067, 18.936], [5.492, 1.893, 17.934], [5.999, 7.43, 17.801]]}, "structure_after_r2SCAN": {"cell_angstrom": [10.5, 10.5, 30.0], "elements": "Si Si Si O O Si O Si O O O O O Si O Si O Si O O O Si O O Si O O O O O Si Si Si O Si Si O Si O O O O Si O Si O O O O O Si Si O O O Si Si O O O Si O O Si O O O O O O O O Hf O O O Hf O O O O O O O O O O O Hf Hf O O O O Hf O Hf Hf Hf Hf Hf O O O O Hf O Hf O Hf Hf O O O O Hf O O Hf O Hf Hf Hf O O Hf Hf O Hf Hf O O O O Hf O O O O O O O O O O O O P O Ba Ba O P O O O O P O O O O P O O O O P P", "tags": "1000001001111010101000100000111111001100000110100011111111101111011010001222122122122221111112211121212112121222112111222112211122122121112212211111111111111111111111111", "positions_angstrom": [[4.475, 5.936, 11.671], [4.351, 6.326, 8.756], [2.448, 8.462, 7.907], [2.838, 4.144, 6.067], [7.627, 9.33, 5.209], [5.653, 1.527, 7.656], [5.213, 0.709, 8.94], [7.677, 0.293, 5.904], [6.146, 0.677, 6.337], [10.027, 4.058, 15.05], [8.681, 7.936, 12.886], [3.827, 6.347, 10.262], [5.014, 7.302, 12.333], [7.079, 5.138, 6.009], [8.737, 10.212, 11.688], [1.261, 4.443, 6.317], [1.341, 2.361, 9.466], [0.442, 7.311, 6.258], [4.884, 9.197, 10.536], [1.574, 8.473, 6.524], [0.241, 3.421, 5.516], [9.214, 2.897, 5.832], [8.67, 5.585, 11.985], [8.537, 1.519, 5.173], [8.112, 7.9, 5.839], [5.745, 7.101, 8.598], [7.882, 7.853, 7.46], [10.353, 6.924, 7.708], [9.746, 4.02, 9.921], [0.853, 10.711, 15.117], [10.449, 7.914, 9.128], [9.679, 0.046, 10.439], [8.584, 7.15, 11.45], [1.605, 4.724, 10.55], [7.291, 6.694, 8.449], [4.309, 4.074, 6.745], [7.193, 7.887, 10.869], [8.111, 9.495, 12.994], [3.362, 9.729, 8.255], [4.557, 2.524, 7.058], [8.149, 4.062, 5.448], [8.451, 0.153, 7.321], [8.473, 1.536, 8.19], [9.756, 9.386, 9.284], [4.121, 10.27, 9.602], [7.405, 5.312, 7.601], [1.514, 8.256, 9.214], [3.285, 7.091, 7.821], [7.002, 2.208, 8.26], [9.685, 7.836, 5.405], [5.86, 8.506, 11.621], [8.483, 4.663, 10.64], [9.934, 7.263, 10.518], [3.419, 5.011, 12.49], [1.674, 2.798, 14.832], [1.38, 1.52, 15.907], [1.812, 1.493, 10.763], [9.038, 1.293, 9.658], [0.601, 0.479, 11.089], [4.376, 4.826, 8.18], [2.083, 4.201, 12.001], [7.969, 5.962, 9.747], [2.19, 2.586, 11.915], [0.777, 3.88, 9.42], [0.984, 4.418, 7.936], [3.1, 0.592, 10.505], [5.734, 4.97, 11.345], [9.368, 2.627, 7.43], [1.032, 4.537, 13.178], [7.318, 6.586, 5.275], [1.026, 5.926, 5.679], [5.529, 4.662, 5.82], [3.536, 1.12, 18.448], [5.199, 7.336, 22.802], [7.687, 2.089, 24.561], [5.2, 10.835, 22.804], [10.838, 2.164, 18.99], [7.729, 7.336, 22.605], [2.482, 7.332, 22.626], [9.082, 5.543, 20.737], [7.686, 5.587, 24.559], [4.887, 2.082, 24.622], [6.998, 2.052, 20.911], [10.126, 9.083, 24.625], [2.441, 5.582, 24.582], [7.686, 9.092, 24.555], [10.456, 3.829, 22.81], [6.439, 3.96, 18.877], [10.586, 9.358, 19.395], [8.186, 7.324, 20.525], [3.764, 9.04, 21.109], [1.325, 5.64, 20.967], [6.991, 3.503, 16.472], [7.728, 10.843, 22.601], [3.738, 7.333, 24.205], [10.811, 1.959, 17.011], [5.375, 5.73, 19.234], [2.598, 7.268, 20.509], [11.574, 2.08, 23.105], [1.3, 6.945, 16.647], [8.979, 10.834, 24.189], [1.214, 8.75, 20.869], [2.483, 10.834, 22.624], [3.776, 2.494, 19.776], [5.094, 2.29, 17.46], [3.738, 3.831, 24.205], [9.52, 11.181, 19.424], [11.571, 5.58, 23.107], [9.791, 7.441, 19.353], [8.979, 7.333, 24.192], [3.738, 10.833, 24.206], [10.456, 10.831, 22.808], [10.828, 7.706, 15.032], [9.374, 3.585, 19.287], [7.731, 3.832, 22.602], [2.53, 3.77, 20.554], [7.365, 1.702, 18.322], [1.701, 10.979, 18.963], [8.979, 3.83, 24.191], [4.886, 9.083, 24.621], [6.318, 5.585, 23.086], [7.837, 3.887, 20.505], [10.556, 5.493, 19.204], [2.483, 3.827, 22.623], [5.202, 3.834, 22.806], [10.009, 9.315, 15.611], [7.641, 10.836, 19.994], [8.532, 10.042, 14.402], [6.316, 9.087, 23.083], [6.319, 2.085, 23.085], [1.468, 3.95, 18.855], [2.442, 9.084, 24.582], [10.125, 5.58, 24.623], [3.827, 5.447, 20.358], [11.572, 9.083, 23.107], [10.324, 5.834, 17.269], [11.602, 2.37, 20.936], [4.86, 10.226, 19.134], [2.443, 2.084, 24.582], [10.129, 2.079, 24.624], [4.622, 7.709, 19.356], [10.456, 7.332, 22.813], [4.885, 5.584, 24.62], [10.859, 8.898, 17.398], [3.373, 7.506, 16.173], [4.756, 5.766, 17.328], [6.598, 5.659, 20.86], [0.951, 4.189, 14.719], [6.48, 9.473, 12.762], [4.594, 3.396, 15.009], [8.134, 5.618, 14.995], [1.836, 5.18, 15.476], [4.746, 6.881, 16.237], [7.519, 3.43, 11.076], [5.728, 8.08, 16.807], [2.871, 1.367, 16.549], [5.282, 2.511, 11.973], [6.256, 3.615, 12.044], [5.377, 6.296, 15.019], [8.81, 9.245, 20.635], [7.12, 7.041, 18.595], [8.229, 8.049, 16.456], [4.866, 9.048, 20.108], [6.682, 3.987, 13.454], [6.286, 9.064, 20.766], [7.293, 9.51, 18.246], [1.82, 6.909, 18.699], [6.521, 2.801, 17.712], [7.159, 8.205, 17.505]]}, "run_times": ["melt and quench of 2 cells with the learned potential PET-MAD, 64 runs (169 atoms): 2,009 to 7,471 s each on 4 vCPUs (AMD EPYC, Intel Xeon).", "r²SCAN relaxation, 128 runs (169 atoms): 152 to 1,384 s each on 16 vCPUs (AMD EPYC, Intel Xeon).", "HSE06 single point, 4 runs (169 atoms): 619 to 763 s each on 16 vCPUs (AMD EPYC)."]}